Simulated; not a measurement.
{"fragment": "Ti(CH2)", "formula": "TiCH2", "face": "C49-TiSi₂(021)", "about": "Part of a network of reactions for the thermal atomic layer deposition of TiSi2 on itself. The slab was cut from the crystal at rev-vdW-DF2's lattice (a = 3.537, b = 13.585, c = 3.572 Å), and is 8.6 Å thick, with its lowest 56% of atoms held and Si outermost. In rev-vdW-DF2 it had the lowest surface energy, by only 0.1%, of 34 endings of 9 low-index faces that aren't polar, each in its smallest cell, at chemical potentials midway between those of the film's equilibria with its two neighbouring solids. In rev-vdW-DF2's tests of this slab with Cl, CO and an adatom, a finer k-mesh than the energies' moved an energy of adsorption by up to 0.010 eV (0.7%), a wider cell (where the site was the same) by 0.01 eV (0.8%), and more held layers by 0.04 eV (3.3%), where the percentages are of those energies' mean size. By rev-vdW-DF2's static energies this ending would take up more Si even at the film's Si-poor limit, so a lone fragment here binds to a face that would probably be partly covered. The solid TiSi2 of a cycle's reactions is the usual form, against which this one's static energy is -0.015 eV an atom in rev-vdW-DF2. The film is taken to be this form of the crystal, though it may grow in another, or be amorphous.", "method": "Plane-wave PAW DFT. rev-vdW-DF2 made the structures and vibrations, from starts that learned potentials proposed, and r²SCAN+rVV10, optB88-vdW and RPBE are single points on those structures. optB88-vdW is close kin to rev-vdW-DF2, so their agreement shows little, and RPBE has no dispersion, so it binds large fragments too weakly. A star marks what is adsorbed. Each fragment is alone in its cell on a clean face, where a film that grows is crowded and rough. Energies are electronic, with no zero-point energy unless they say so. The slab is Ti30Si60, with its lowest 50 atoms held, in a cell of 1.36 nm² by 25 Å, with a dipole correction. Its k-mesh is 2×2 shifted for structures and 3×3 for energies, which are extrapolated from a Gaussian smearing of 0.2 eV. Each energy had a search for lower electronic states. rev-vdW-DF2's also tested for a magnet, and the other methods have spin only where it found one. Free molecules and solids were relaxed in rev-vdW-DF2 too, in cells and meshes of their own, and each method has one cutoff for them and the slab. Atoms count as bonded within 1.22 times the sum of their covalent radii plus 0.1 Å, and hollows of different stacking aren't told apart. Wavenumbers are with the slab held still, so by the reduced mass the stretch of a bond to one of its atoms is too low, by up to about half where that atom is much the lighter.", "search": "The learned potential PET-MAD relaxed 40 starts, which were made by docking it at random sites. It then tried 16 changes to the lowest. Another learned potential relaxed 96 more starts. DFT relaxed 5 of the proposed structures.", "known_errors": ["Against 9 binding energies of H, O and small molecules on Ru, Rh and Ir, derived from measurements, the mean absolute error was 0.33 eV (29% of the mean size) in rev-vdW-DF2, 0.49 (43%) in r²SCAN+rVV10, 0.33 (29%) in optB88-vdW and 0.29 (25%) in RPBE. In rev-vdW-DF2, all of them were too strong. RPBE's error is mostly that of NH₃ and two alkanes, which it binds too weakly or not at all. In rev-vdW-DF2, 7 differences between them of over 0.2 eV (0.61 on average) were 25% off, and 100% had the right sign. So rev-vdW-DF2 missed our pass mark (0.2 eV and 25%, with differences under 50% off and 85% right in sign). Trends between faces are barely tested. No measured case had a halogen, a precursor or a large ligand, or was on Mo or a compound.", "In all 26 whole reactions that were checked against tabulated enthalpies (of metal halides, carbonyls and RuO₄), all four methods put the way from the gaseous precursor to the film too far uphill, by a mean 1.6 to 1.9 eV a molecule (47% to 57% of the mean size). Their spread doesn't show this error, and how it's shared among the steps is unknown.", "A random 75 early fragments were searched again, about three times as hard and from another seed. In rev-vdW-DF2 that found a state over 0.1 eV lower (3% of a mean formation energy) in 6 of them, by at most 0.8 eV. The larger ones among them had had about 50 to 65 starts on PET-MAD, where later ones have 112."], "first_starts_that_became_something_else_on_PET-MAD": {"Ti* + CH2*": 1}, "formation_energy_eV": {"reaction": "Ti(solid) + CH4(g) → Ti(CH2)* + H2(g)", "rev-vdW-DF2": 0.14, "r²SCAN+rVV10": 0.03, "optB88-vdW": 0.2, "RPBE": 0.65, "range": "0.62 eV, 243% of their mean size (0.17 eV without RPBE)", "signs": "too near zero to tell"}, "in_rev-vdW-DF2": {"bonded": "Ti to 3 Si and 3 Ti; C to 1 Si and 2 Ti", "bonds_to_the_slab_Å": {"Ti1–Si(s)": [2.39, 2.41, 2.51], "Ti1–Ti(s)": [2.9, 2.99, 3.24], "C2–Si(s)": [1.88], "C2–Ti(s)": [2.42, 2.65]}, "own_bonds_Å": {"Ti1–C2": 2.14, "C2–H3": 1.15, "C2–H4": 1.11}, "bader_charge_e": -0.15, "bader_charges_e": {"Ti1": 1.12, "C2": -1.27, "H3": -0.06, "H4": 0.05}, "work_function_eV": {"clean": 4.95, "with_it": 4.37}, "d_band_centre_of_the_bonded_atoms_when_clean_eV": 1.01, "largest_move_of_a_slab_atom_Å": 0.43, "wavenumbers_cm-1": "180 209 236 280 327 400 611 726 819 1322 2439 2866", "poses_and_their_eV_above_it_on_the_structures_mesh": [["Ti to 3 Si and 3 Ti; C to 1 Si and 2 Ti", 0.0], ["Ti to 4 Si and 2 Ti; C to 1 Si and 1 Ti", 0.03], ["Ti to 4 Si and 2 Ti; C to 1 Si", 0.08], ["Ti to 4 Si and 2 Ti; C to 1 Si", 0.19], ["Ti to 2 Si and 1 Ti; C to 1 Si and 1 Ti", 0.26]], "structure_Å": "Ti1 0.00 0.00 0.58; C2 1.46 1.54 0.80; H3 0.46 2.04 1.07; H4 1.88 1.25 1.79; Si(s) -0.05 -0.01 -1.93; Ti(s) -1.75 -1.97 -1.31; Ti(s) 2.42 0.25 -1.00; Ti(s) -0.17 2.50 -1.05; Si(s) 0.77 -2.12 -0.22; Si(s) -2.20 0.53 -0.24; Si(s) 2.53 2.88 0.02"}, "run_times": ["a search for a fragment's poses with the learned potential PET-MAD (94 atoms): 207 s on 16 vCPUs (Intel Xeon).", "relaxations with a learned potential, and not DFT (94 atoms): 14 s on one shared H100.", "rev-vdW-DF2 relaxation of a slab, 6 runs (90 to 94 atoms): 52 to 373 s each on 16 vCPUs (AMD EPYC, Intel Xeon).", "rev-vdW-DF2 single point on a slab, with a search for lower electronic states, 4 runs (90 to 94 atoms): 31 to 305 s each on 16 vCPUs (AMD EPYC, Intel Xeon).", "r²SCAN+rVV10 single point on a slab, with a search for lower electronic states, 2 runs (90 to 94 atoms): 119 to 143 s each on 16 vCPUs (AMD EPYC).", "optB88-vdW single point on a slab, with a search for lower electronic states, 2 runs (90 to 94 atoms): 33 to 72 s each on 16 vCPUs (AMD EPYC, Intel Xeon).", "RPBE single point on a slab, with a search for lower electronic states, 2 runs (90 to 94 atoms): 44 to 49 s each on 16 vCPUs (AMD EPYC).", "rev-vdW-DF2 force constants of an adsorbate by finite differences in the DFT code (94 atoms): 529 s on 16 vCPUs (AMD EPYC)."]}